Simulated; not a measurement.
{"series": "Ir(acac)(CO)* → Ir(acac)* + CO* (acac is acetylacetonate, C5H7O2), on the clean faces of conductors", "what_changes": "the face", "about": "These values are gathered from the members' own records, and the series may have further members that aren't given here. A pair of members is compared in the methods that have both. The methods disagree on it if two put it in opposite orders, each by more than any stated margin, and it's otherwise too close to tell if one is within that margin. Signs are counted likewise. A percentage is null where the mean size is within the margin. Agreement between methods doesn't show that they're right.", "quantities": [{"quantity": "the reaction's energy, in eV", "methods_and_checks": ["Plane-wave PAW DFT. rev-vdW-DF2 made the structures and vibrations, from starts that learned potentials proposed, and r²SCAN+rVV10, optB88-vdW and RPBE are single points on those structures. optB88-vdW is close kin to rev-vdW-DF2, so their agreement shows little, and RPBE has no dispersion, so it binds large fragments too weakly. A star marks what is adsorbed. Each fragment is alone in its cell on a clean face, where a film that grows is crowded and rough. Energies are electronic, with no zero-point energy unless they say so. Against 9 binding energies of H, O and small molecules on Ru, Rh and Ir, derived from measurements, the mean absolute error was 0.33 eV (29% of the mean size) in rev-vdW-DF2, 0.49 (43%) in r²SCAN+rVV10, 0.33 (29%) in optB88-vdW and 0.29 (25%) in RPBE. In rev-vdW-DF2, all of them were too strong. RPBE's error is mostly that of NH₃ and two alkanes, which it binds too weakly or not at all. In rev-vdW-DF2, 7 differences between them of over 0.2 eV (0.61 on average) were 25% off, and 100% had the right sign. So rev-vdW-DF2 missed our pass mark (0.2 eV and 25%, with differences under 50% off and 85% right in sign). Trends between faces are barely tested. No measured case had a halogen, a precursor or a large ligand, or was on Mo or a compound. In all 26 whole reactions that were checked against tabulated enthalpies (of metal halides, carbonyls and RuO₄), all four methods put the way from the gaseous precursor to the film too far uphill, by a mean 1.6 to 1.9 eV a molecule (47% to 57% of the mean size). Their spread doesn't show this error, and how it's shared among the steps is unknown."], "members": [{"member": "Ir(100)", "rev-vdW-DF2": -0.19, "r²SCAN+rVV10": -0.22, "optB88-vdW": -0.22, "RPBE": -0.15}, {"member": "Ir(111)", "rev-vdW-DF2": -0.04, "r²SCAN+rVV10": -0.18, "optB88-vdW": 0.06, "RPBE": 0.39}, {"member": "Ir(211)", "rev-vdW-DF2": -0.35, "r²SCAN+rVV10": -0.43, "optB88-vdW": -0.31, "RPBE": -0.53}, {"member": "IrAl(110)", "rev-vdW-DF2": 0.16, "r²SCAN+rVV10": 0.1, "optB88-vdW": 0.15, "RPBE": 0.03}, {"member": "IrSi(011)", "rev-vdW-DF2": 1.07, "r²SCAN+rVV10": 1.34, "optB88-vdW": 0.87, "RPBE": 0.81}], "agreement": {"margin": 0.05, "all methods but RPBE": {"on_each_member's_sign": {"agree": 4, "disagree": 1}, "on_each_pair's_order": {"agree": 9, "disagree": 0, "too_close_to_tell": 1}}, "all methods": {"on_each_member's_sign": {"agree": 3, "disagree": 1, "too_close_to_tell": 1}, "on_each_pair's_order": {"agree": 8, "disagree": 1, "too_close_to_tell": 1}}, "r²SCAN+rVV10 against rev-vdW-DF2": {"on_each_member's_sign": {"agree": 4, "disagree": 0, "too_close_to_tell": 1}, "on_each_pair's_order": {"agree": 9, "disagree": 0, "too_close_to_tell": 1}, "mean_difference": -0.008, "mean_absolute_difference_as_percent_of_the_mean_size": 32.0, "mean_absolute_difference_in_changes_between_members_as_percent_of_their_mean_size": 27.3}, "optB88-vdW against rev-vdW-DF2": {"on_each_member's_sign": {"agree": 4, "disagree": 0, "too_close_to_tell": 1}, "on_each_pair's_order": {"agree": 10, "disagree": 0}, "mean_difference": -0.02, "mean_absolute_difference_as_percent_of_the_mean_size": 21.0, "mean_absolute_difference_in_changes_between_members_as_percent_of_their_mean_size": 21.0}, "RPBE against rev-vdW-DF2": {"on_each_member's_sign": {"agree": 3, "disagree": 0, "too_close_to_tell": 2}, "on_each_pair's_order": {"agree": 9, "disagree": 1}, "mean_difference": -0.02, "mean_absolute_difference_as_percent_of_the_mean_size": 57.5, "mean_absolute_difference_in_changes_between_members_as_percent_of_their_mean_size": 50.2}}}, {"quantity": "the barrier, as the rise from the reactants to the highest of them, the top and the products, in eV", "methods_and_checks": ["Plane-wave PAW DFT. rev-vdW-DF2 made the structures and vibrations, from starts that learned potentials proposed, and r²SCAN+rVV10, optB88-vdW and RPBE are single points on those structures. optB88-vdW is close kin to rev-vdW-DF2, so their agreement shows little, and RPBE has no dispersion, so it binds large fragments too weakly. A star marks what is adsorbed. Each fragment is alone in its cell on a clean face, where a film that grows is crowded and rough. Energies are electronic, with no zero-point energy unless they say so. Against 15 barriers of small molecules on Ru, Rh, Ir and NiAl, derived from measurements (three are those of functionals that match molecular beams, one of them RPBE), the mean absolute error was 0.41 eV (46% of the mean size) in rev-vdW-DF2, 0.50 (55%) in r²SCAN+rVV10, 0.35 (39%) in optB88-vdW and 0.16 (18%) in RPBE. On average rev-vdW-DF2 put the 7 from the gas 0.56 eV (77%) too low, the 5 splittings on the surface 0.29 eV (31%) too low and the 3 recombinations 0.28 eV (22%) too high. In rev-vdW-DF2, 29 differences between them of over 0.2 eV (0.87 on average) were 58% off, and 86% had the right sign. So rev-vdW-DF2 missed our pass mark (0.2 eV and 25%, with differences under 50% off and 85% right in sign). RPBE met it. Trends between faces are barely tested. No measured case had a halogen, a precursor or a large ligand, or was on Mo or a silicide. In all 26 whole reactions that were checked against tabulated enthalpies (of metal halides, carbonyls and RuO₄), all four methods put the way from the gaseous precursor to the film too far uphill, by a mean 1.6 to 1.9 eV a molecule (47% to 57% of the mean size). Their spread doesn't show this error, and how it's shared among the steps is unknown."], "members": [{"member": "Ir(100)", "rev-vdW-DF2": 0.34, "r²SCAN+rVV10": 0.32, "optB88-vdW": 0.3, "RPBE": 0.37}, {"member": "Ir(111)", "rev-vdW-DF2": 0.33, "r²SCAN+rVV10": 0.22, "optB88-vdW": 0.34, "RPBE": 0.83}, {"member": "Ir(211)", "rev-vdW-DF2": 0.15, "r²SCAN+rVV10": 0.15, "optB88-vdW": 0.16, "RPBE": 0.23}, {"member": "IrAl(110)", "rev-vdW-DF2": 0.75, "r²SCAN+rVV10": 0.84, "optB88-vdW": 0.63, "RPBE": 0.03}, {"member": "IrSi(011)", "rev-vdW-DF2": 1.48, "r²SCAN+rVV10": 1.67, "optB88-vdW": 1.49, "RPBE": 1.67}], "agreement": {"margin": 0.05, "all methods but RPBE": {"on_each_member's_sign": {"agree": 5, "disagree": 0}, "on_each_pair's_order": {"agree": 9, "disagree": 0, "too_close_to_tell": 1}}, "all methods": {"on_each_member's_sign": {"agree": 4, "disagree": 0, "too_close_to_tell": 1}, "on_each_pair's_order": {"agree": 6, "disagree": 4}}, "r²SCAN+rVV10 against rev-vdW-DF2": {"on_each_member's_sign": {"agree": 5, "disagree": 0}, "on_each_pair's_order": {"agree": 9, "disagree": 0, "too_close_to_tell": 1}, "mean_difference": 0.03, "mean_absolute_difference_as_percent_of_the_mean_size": 13.4, "mean_absolute_difference_in_changes_between_members_as_percent_of_their_mean_size": 23.1}, "optB88-vdW against rev-vdW-DF2": {"on_each_member's_sign": {"agree": 5, "disagree": 0}, "on_each_pair's_order": {"agree": 9, "disagree": 0, "too_close_to_tell": 1}, "mean_difference": -0.026, "mean_absolute_difference_as_percent_of_the_mean_size": 6.2, "mean_absolute_difference_in_changes_between_members_as_percent_of_their_mean_size": 10.1}, "RPBE against rev-vdW-DF2": {"on_each_member's_sign": {"agree": 4, "disagree": 0, "too_close_to_tell": 1}, "on_each_pair's_order": {"agree": 6, "disagree": 3, "too_close_to_tell": 1}, "mean_difference": 0.016, "mean_absolute_difference_as_percent_of_the_mean_size": 49.8, "mean_absolute_difference_in_changes_between_members_as_percent_of_their_mean_size": 84.4}}}]}